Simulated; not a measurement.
{"material": "amorphous Hf₅₆La₃₅Si₉ oxide", "nominal_atomic_percent": {"Hf": 19.82, "La": 12.39, "O": 64.6, "Si": 3.19}, "how_its_cells_were_made": "The learned potential PET-MAD-S 1.6 cooled 6 melts of about 98 atoms (starting temperature 4300 to 4500 K) at 95 to 99 K/ps, with its pressure corrected to DFT's, to 45% of their starting temperature, and then to 300 K in a few ps. VASP, in r²SCAN+rVV10 without spin, then relaxed each glass's atoms and volume at 0 K. Springs kept the hot anions from pairing. So fast a quench leaves more disorder than a real glass has, and the composition may really crystallise or unmix.", "cell": "Number 3 of 6. One cell's values scatter about the glass's.", "atoms_in_the_cell": {"Hf": 19, "La": 12, "O": 62, "Si": 3}, "structure": {"method": "A learned potential's quench, last relaxed in r²SCAN+rVV10 by our DFT code.", "cubic_cell_side_angstrom": 11.062, "positions_angstrom": {"Hf": [[6.69, 1.1, 10.81], [4.23, 7.23, 7.28], [5.32, 3.21, 4.92], [8.17, 7.07, 2.32], [3.24, 1.73, 9.94], [8.39, 11.02, 8.41], [3.04, 9.33, 4.63], [9.99, 8.22, 9.13], [0.29, 0.72, 3.8], [10.9, 2.7, 7.48], [5.77, 3.83, 8.42], [3.25, 7.4, 1.26], [2.59, 8.76, 9.53], [2.6, 2.06, 5.97], [6.25, 9.87, 2.32], [9.39, 9.82, 0.98], [1.56, 10.84, 0.87], [8.03, 1.63, 2.78], [3.82, 0.98, 2.92]], "La": [[8.66, 4.36, 10.54], [2.26, 5.07, 9.43], [1.95, 3.96, 2.28], [6.1, 8.25, 10.17], [5.38, 4.09, 1.06], [5.01, 10.99, 7.01], [0.35, 7.63, 3.39], [8.42, 4.76, 5.15], [5.09, 6.67, 3.85], [0.51, 10.27, 6.85], [8.35, 9.23, 5.2], [1.62, 5.49, 5.91]], "O": [[3.81, 5.62, 2.02], [2.6, 10.86, 5.89], [9.26, 6.49, 3.88], [1.34, 8.38, 5.34], [7.42, 10.96, 3.64], [9.07, 9.79, 9.96], [8.37, 6.9, 9.15], [7.28, 10.66, 6.81], [3.42, 1.57, 7.88], [5.24, 2.26, 9.9], [4.58, 8.77, 5.83], [6.76, 5.71, 2.18], [7.86, 1.7, 9.35], [6.86, 8.23, 3.53], [9.87, 1.95, 3.32], [7.95, 0.14, 1.15], [7.17, 2.85, 4.03], [5.85, 2.64, 6.81], [10.02, 0.85, 7.74], [6.15, 7.17, 7.98], [0.97, 5.4, 3.78], [2.75, 1.36, 1.06], [2.11, 10.64, 3.0], [2.68, 10.83, 10.03], [0.6, 1.57, 5.88], [10.89, 10.77, 2.0], [7.47, 4.81, 7.73], [10.56, 8.23, 0.2], [1.64, 3.58, 7.25], [9.47, 9.19, 7.48], [7.6, 8.6, 0.94], [4.31, 5.08, 8.11], [5.39, 0.56, 1.45], [1.44, 2.48, 9.48], [4.25, 9.06, 8.47], [4.63, 10.18, 3.49], [2.38, 7.1, 8.05], [4.98, 8.45, 1.29], [3.64, 7.12, 10.33], [0.74, 9.01, 8.85], [9.44, 8.74, 2.67], [3.36, 3.79, 5.27], [4.38, 1.32, 4.99], [10.14, 4.17, 6.53], [8.25, 6.92, 6.39], [1.26, 6.34, 1.05], [3.61, 6.44, 5.61], [0.06, 0.77, 10.83], [7.5, 2.69, 1.01], [1.98, 1.98, 3.74], [10.98, 6.22, 9.78], [0.2, 3.38, 0.68], [6.48, 10.51, 9.64], [2.07, 8.92, 0.51], [6.06, 5.07, 5.12], [6.48, 4.73, 10.16], [10.16, 3.02, 9.42], [2.85, 7.91, 3.16], [4.51, 2.9, 2.9], [9.59, 6.03, 1.03], [10.45, 10.33, 4.81], [3.29, 3.72, 10.89]], "Si": [[0.16, 2.35, 10.5], [7.59, 6.44, 7.76], [10.92, 6.63, 0.29]]}}, "density": {"method": "The volume that VASP's r²SCAN+rVV10 gave after the learned potential's quench.", "known_error": "It was 4% from the measured density (root mean square) in 45 oxide glasses and dense films.", "g_per_cm3": 7.52}, "thermal_conductivity": {"method": "Calculated by the harmonic theory of Allen and Feldman, in r²SCAN+rVV10 without spin, by our plane-wave PAW DFT code. That relaxed the cell's atoms again at its volume, to 0.003 eV/Å, and found its force constants by perturbation theory, at 500 eV and Γ. They were interpolated to 4×4×4 wavevectors, with the long-ranged forces of the Born charges. A mode's diffusivity sums its couplings to the others by the heat flux, and we gave that sum's delta function a Gaussian's standard deviation of 1.1 meV, which is four spacings of the lower half of the modes. The modes have Bose–Einstein statistics, and the structure is frozen at every temperature. Anharmonicity, the long free paths of sound waves, any electrons' heat and a film's interfaces are left out.", "known_error": "It usually reads low, and it failed its check on films. For about 55 bulk oxide glasses at room temperature, it gave a median 0.8 of the measured value, and 0.65 to 1.1 for eight in ten. About a quarter of those were measured as diffusivities, which we multiplied by our own heat capacities. For 19 oxide and nitride films the median was 0.8 too, but that range was 0.5 to 1.6, and it predicted the changes between one laboratory's films no better than assuming none. In–Zn and In–Ga–Zn oxides read 0.45 to 0.75, and no oxide of Hf or Zr could be checked. Other temperatures are nearly unchecked, and the cold values can be much lower still, as Si₃N₄'s was at 100 K.", "at_300_k_w_per_m_k": 0.739, "along_x_y_and_z_at_300_k_w_per_m_k": [0.784, 0.688, 0.745], "by_temperature_w_per_m_k": {"100 K": 0.396, "150 K": 0.528, "200 K": 0.624, "250 K": 0.692, "300 K": 0.739, "400 K": 0.797, "500 K": 0.828, "600 K": 0.847}}, "dielectric_response": {"method": "Perturbation theory in r²SCAN+rVV10 by our DFT code, on a shifted 2×2×2 mesh, with the ions' part from the harmonic modes at Γ. One soft mode can dominate that part in a cell.", "known_error": "These weren't themselves checked against measurements. In 356 oxide cells both constants were a median 2% above those of a method in VASP, whose static constant erred by about 25% against measured oxides. That one was 1.6 to 1.8 times too high for five of nine films with much La or Zr, and only 0.4 to 0.6 of the four highest measured constants, those of Nb₂O₅, SrTa₂O₆, LaLuO₃ and a bismuth borate.", "electronic_dielectric_constant": 4.04, "static_dielectric_constant": 18.9, "mean_born_charges_e": {"Hf": 4.77, "La": 4.23, "O": -2.44, "Si": 3.27}}, "run_times": ["r²SCAN+rVV10 relaxation, perturbation theory with a field and Allen–Feldman sums in our DFT code (96 atoms): 682 s on 16 vCPUs (AMD EPYC)."]}